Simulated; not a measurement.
{"formula": "CuNbO3", "space_group": "P2_1/c", "property": "vacancy", "of": {"defect": "Nb vacancy", "charge": 0}, "method": {"name": "r²SCAN supercell, relaxed in a fixed cell", "program": "dft", "known_error": "In 25 pure metals the vacancy's energy was 0.3 eV from the measured one on average and up to 1.1 eV off, and five vacancies other than O's in compounds with a gap were 0.2 to 1.1 eV too low; no alloy or metallic compound was checked, and of magnetic compounds only two oxides, whose O vacancies were 0.3 and 0.9 eV too high."}, "notes": ["Only the neutral defect was calculated, though in a crystal with a gap a charged one may cost less.", "The remaining notes are on the crystal's structure and ground state.", "A real form can lie above another if it is made at high pressure or temperature. DFT can also misrank two forms, as r²SCAN puts rutile above anatase, and hcp Co above bcc.", "r²SCAN binds monovalent Cu in oxides too weakly against divalent Cu and the metal, by about 0.1 eV for each Cu atom in our test against measurement. So it makes Cu₂O unstable against CuO and Cu, though the real one is stable.", "r²SCAN puts Cu's and Ag's filled d levels too high, so such a compound's gap is typically 0.8 to 1.5 eV too narrow, and can close."], "caution": "The crystal's structure or ground state is in some doubt; see the notes after the results.", "structure": {"cell": {"a": 5.65, "b": 5.115, "c": 7.685, "beta": 95.35}, "sites": [["Cu", "4e", 0.2403, 0.2303, 0.0025], ["Nb", "4e", 0.2584, 0.732, 0.2815], ["O", "4e", 0.0527, 0.0646, 0.8079], ["O", "4e", 0.247, 0.6215, 0.0056], ["O", "4e", 0.437, 0.0549, 0.1917]], "relaxed_in": "r²SCAN", "starting_structure": "a measured one from the Crystallography Open Database"}, "values": {"formation_energy_with_its_atom_put_in_its_element_eV": null, "element_as": null, "change_of_net_moment_muB": null}, "ground_state": {"method": "r²SCAN", "program": "dft", "energy_above_hull_meV_per_atom": 73, "magnetic_order": "none"}, "notes_on_the_results": {"notes": ["Its energy isn't settled. Of the 30 atoms over 5.0 Å away, it moves 3 by more than the 0.5 Å that is allowed. The largest such move is Cu's 0.82 Å, so the supercell may be too small for it, or the crystal unstable. It changes the moments of atoms over 5.0 Å away by up to 0.6 μB, so either its own holes or electrons have settled far from it, or the whole supercell has turned magnetic. In a supercell of 80 atoms that repeats every 10.2 Å, the calculation gave 6.47 eV for the vacancy on Nb, against bcc Nb (space group Im-3m). The cell's net moment changed by 3.00 μB. A lone vacancy's energy in this crystal may be very different, so nothing here counts as a value. A learned potential (PET-OMat) gave DFT its first guess. Six further starting structures for DFT, on one of the sites, had a new bond or two between the vacancy's anions. Those gave no clearly lower form.", "The remaining notes are on the crystal's structure and ground state.", "The crystal's relaxation began in space group Pc with 20 atoms in the primitive cell, and ended within 0.03 Å of the higher symmetry of space group P2_1/c.", "Another structure of this formula, a measured one (COD 1530352) in space group C2/m, lies 41 meV per atom below the crystal."]}, "run_times": {"this_property": ["The learned potential PET-OMat, relaxations of a supercell with a vacancy (79 atoms, 2 defect positions): 2.6 min on 16 vCPUs (Intel Xeon).", "r²SCAN relaxation in a fixed cell, 19 runs (16 k-points): from 2.6 min (80 atoms, 13 steps) to 8.2 min (79 atoms, spin-polarised, 18 steps) on 16 vCPUs (AMD EPYC), summing to 98 min.", "r²SCAN single point, 22 runs: from 25 s (20 atoms, 192 k-points) to 4.6 min (79 atoms, 48 k-points, spin-polarised) on 16 vCPUs (AMD EPYC), summing to 46 min.", "r²SCAN single point (20 atoms, 64 k-points): 23 s on 4 vCPUs (AMD EPYC).", "Together these used 39 vCPU-hours.", "Its runs, timed or not, include those on the perfect crystal, but not any shared ones behind its element's energy."]}}